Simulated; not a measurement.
{"material": "YGa₂ on 4H-SiC(000-1)", "family": "contacts to silicon carbide", "design": {"semiconductor": "4H-SiC", "face": "(000-1)", "contact": "YGa2"}, "name": "YGa₂ on 4H-SiC(000-1)", "semiconductor": "4H-SiC", "semiconductor_face": "(000-1)", "contact": "YGa2", "contact_structure": "relaxed from COD 1523117", "contact_space_group": "P6/mmm", "spin": "none, so any magnetic order is left out", "terminating_element": null, "segregated_element": null, "method": "Periodic cells of alternating semiconductor and contact, each with two interfaces and its own orientation of the contact, which takes the strain. The learned potential PET-MAD chose each cell's endings and arrangement. Our DFT code then relaxed all but the semiconductor's middle in r²SCAN (PAW, 480 eV). A barrier joins r²SCAN's Fermi level to the bulk's HSE06 band edges through the electrostatic potential in that middle, with spin–orbit coupling in the valence edge. It is the named face's, and the interface energy is the mean of that face's and the opposite one's. The interface energy is against the bulk semiconductor and the strained contact, whose strain energy is the learned potential's, at the chemical potentials given, which are in the middle of any range that is left free, and against the pure element for any added atoms. That with no reservoir has each cell at the potentials that favour it least, of those that the two crystals allow. A relaxation has settled once its forces are under 0.12 eV/Å and the next step promises under 0.03 eV, or once they are under 0.35 eV/Å and two steps have gained under 0.03 eV.", "check_against_measurements": {"summary": "This method failed its comparison with measurements on such contacts. Against 8 published barriers of cleanly laid or reacted contacts on bare 6H-SiC, it was 0.39 eV off (root mean square), and 0.18 eV too high on average. Seven more, on oxygen-covered 3C-SiC, were 0.71 eV too low. Over all 15, the difference between two contacts was 0.51 eV off, which is worse than the 0.41 eV of predicting none, and had the right sign in only 12 of 23 pairs that differ by 0.2 eV or more. Most compounds, and interface energies, are unchecked. The calculated gaps are 0.11 to 0.14 eV under the measured ones in Hara's thesis (Kyoto University). So these values are this method's, and aren't known to be a real contact's.", "properties": {}}, "notes": ["on this polar face the barrier is rough, as the potential's slope in the semiconductor's middle is followed in a straight line to the face", "every interface is clean and at 0 K; the search lets the outer 3 to 4 Å of each crystal mix, which for a reactive metal can take up most or all of the contact, as that may be only 11 Å thick", "the search is short and can miss the lowest arrangement, and the barriers have no image lowering or band bending", "the k-mesh is shifted to leave out the zone's centre, so states at a band's very edge aren't sampled; a negative barrier means that the Fermi level lies in the band, and its size is rough", "VASP supplied the band edges' small steps from the k-mesh to the true extrema, and the spin–orbit shift", "the search could add or remove outer atoms, so the element that meets the contact needn't be the one that usually ends this face"], "electron_barrier_eV": 1.96, "hole_barrier_eV": 1.18, "hse06_band_gap_eV": 3.14, "interface_energy_J_per_m2": 1.7, "interface_energy_with_no_reservoir_J_per_m2": 2.12, "values_are": "means over the cells", "cells_without_a_result": 0, "barrier_standard_error_eV": 0.16, "barrier_standard_error_is": "from the 0.27 eV by which such a contact's cells usually scatter", "chemical_potentials_against_the_elements_eV": {"Si": -0.36, "C": -0.36, "Y": -1.18, "Ga": -0.59}, "cells": [{"contact_face": "(0001)", "contact_strains_percent": [-2.5, -2.5], "area_angstrom2": 57.4, "formula": "C63Ga25Si63Y16", "electron_barrier_eV": 1.92, "hole_barrier_eV": 1.22, "interface_energy_J_per_m2": 1.52, "rough_electron_barrier_at_the_opposite_face_eV": 1.26, "k_mesh": [4, 4, 1], "largest_force_eV_per_angstrom": 0.079, "relaxation_settled": true, "thickest_mixed_layer_angstrom": 0.0, "contact_atoms": 41, "contact_atoms_over_3.6_angstrom_from_the_semiconductors": 32, "structure_from_the_learned_potential": {"lattice_angstrom": [[6.152, 5.327, 0.0], [-7.689, 2.664, 0.0], [3.076, 0.89, 38.06]], "species": ["Ga", "Ga", "Ga", "Ga", "Ga", "Ga", "Ga", "Ga", "Y", "Y", "Y", "Y", "Ga", "Si", "Si", "Si", "Si", "Si", "Si", "Si", "C", "C", "C", "C", "C", "C", "C", "Si", "Si", "Si", "Si", "Si", "Si", "Si", "C", "C", "C", "C", "C", "C", "C", "Si", "Si", "Si", "Si", "Si", "Si", "Si", "C", "C", "C", "C", "C", "C", "C", "Si", "Si", "Si", "Si", "Si", "Si", "Si", "C", "C", "C", "C", "C", "C", "C", "Si", "Si", "Si", "Si", "Si", "Si", "Si", "C", "C", "C", "C", "C", "C", "C", "Si", "Si", "Si", "Si", "Si", "Si", "Si", "C", "C", "C", "C", "C", "C", "C", "Si", "Si", "Si", "Si", "Si", "Si", "Si", "C", "C", "C", "C", "C", "C", "C", "Si", "Si", "Si", "Si", "Si", "Si", "Si", "C", "C", "C", "C", "C", "C", "C", "Si", "Si", "Si", "Si", "Si", "Si", "Si", "C", "C", "C", "C", "C", "C", "C", "Y", "Y", "Y", "Y", "Ga", "Ga", "Ga", "Ga", "Ga", "Ga", "Ga", "Ga", "Y", "Y", "Y", "Y", "Ga", "Ga", "Ga", "Ga", "Ga", "Ga", "Ga", "Ga", "Y", "Y", "Y", "Y"], "cartesian_positions_angstrom": [[-3.077, 5.329, -15.34], [-2.337, 1.412, -15.255], [0.849, 3.982, -15.248], [-6.207, 2.605, -15.25], [2.317, 2.13, -15.046], [-1.465, 3.61, -15.047], [5.294, 4.923, -15.046], [1.535, 6.217, -14.791], [-0.005, 1.78, -13.086], [-1.104, 5.926, -12.974], [-3.547, 3.326, -12.974], [3.113, 4.073, -12.97], [1.544, 6.219, -12.077], [-3.074, 5.332, -10.515], [1.543, 2.645, -10.493], [-1.518, 2.684, -10.492], [6.132, 5.338, -10.494], [-4.643, 2.63, -10.274], [0.049, 5.323, -10.274], [3.06, 5.377, -10.275], [-3.08, 3.556, -9.837], [3.081, 3.56, -9.836], [-1.535, 6.214, -9.836], [0.018, 3.537, -9.779], [-6.175, 3.549, -9.778], [-1.53, 0.916, -9.781], [1.539, 6.219, -9.581], [-3.072, 3.556, -7.9], [3.076, 3.551, -7.9], [-1.54, 6.221, -7.899], [0.008, 3.543, -7.878], [-6.165, 3.554, -7.878], [-1.531, 0.904, -7.879], [1.538, 6.218, -7.75], [4.611, 4.443, -7.284], [-1.536, 4.444, -7.284], [-4.613, 4.44, -7.283], [-0.0, 1.779, -7.252], [-3.06, 1.794, -7.236], [-0.021, 7.113, -7.236], [1.543, 4.421, -7.236], [0.0, 1.778, -5.353], [1.54, 4.429, -5.342], [-4.611, 4.441, -5.365], [4.612, 4.44, -5.366], [-3.065, 1.786, -5.342], [-1.538, 4.444, -5.366], [-0.012, 7.109, -5.342], [-6.149, 3.557, -4.725], [3.081, 3.549, -4.727], [-3.074, 3.56, -4.726], [-1.544, 6.216, -4.726], [-1.535, 0.885, -4.725], [-0.005, 3.553, -4.725], [1.539, 6.217, -4.728], [-6.152, 3.552, -2.832], [3.076, 3.552, -2.832], [-3.076, 3.552, -2.832], [-1.538, 6.215, -2.832], [-1.538, 0.888, -2.832], [0.0, 3.552, -2.832], [1.538, 6.215, -2.832], [-4.614, 2.664, -2.209], [-3.076, 5.327, -2.209], [-1.538, 2.664, -2.209], [0.0, 5.327, -2.209], [0.0, 0.0, -2.209], [1.538, 2.664, -2.209], [3.076, 5.327, -2.209], [-4.614, 2.664, -0.315], [-3.076, 5.327, -0.315], [-1.538, 2.664, -0.315], [0.0, 5.327, -0.315], [0.0, 0.0, -0.315], [1.538, 2.664, -0.315], [3.076, 5.327, -0.315], [-6.152, 3.552, 0.315], [3.076, 3.552, 0.315], [-3.076, 3.552, 0.315], [-1.538, 6.215, 0.315], [-1.538, 0.888, 0.315], [0.0, 3.552, 0.315], [1.538, 6.215, 0.315], [-6.152, 3.552, 2.203], [3.076, 3.552, 2.203], [-3.076, 3.552, 2.203], [-1.538, 6.215, 2.203], [-1.538, 0.888, 2.203], [0.0, 3.552, 2.203], [1.538, 6.215, 2.203], [0.0, 1.776, 2.826], [1.538, 4.44, 2.826], [-4.614, 4.44, 2.826], [4.614, 4.44, 2.826], [-3.076, 1.776, 2.826], [-1.538, 4.44, 2.826], [0.0, 7.103, 2.826], [0.002, 1.777, 4.724], [1.538, 4.439, 4.732], [-4.612, 4.438, 4.726], [4.611, 4.439, 4.724], [-3.076, 1.777, 4.726], [-1.54, 4.437, 4.726], [0.0, 7.1, 4.724], [-6.15, 3.547, 5.348], [3.079, 3.547, 5.356], [-3.076, 3.55, 5.361], [-1.542, 6.214, 5.348], [-1.536, 0.89, 5.348], [-0.005, 3.549, 5.356], [1.538, 6.219, 5.356], [-6.144, 3.554, 7.239], [-1.539, 6.202, 7.239], [-1.548, 0.89, 7.239], [-3.076, 3.549, 7.262], [-0.011, 3.548, 7.257], [1.542, 6.221, 7.257], [3.08, 3.54, 7.257], [-7.69, 2.66, 7.834], [1.531, 2.656, 7.841], [-0.002, 5.331, 7.842], [3.082, 5.322, 7.842], [-4.613, 2.677, 7.886], [-3.063, 5.315, 7.886], [-1.554, 2.653, 7.887], [-0.0, -0.004, 9.711], [1.491, 2.671, 9.751], [0.032, 5.358, 9.752], [3.088, 5.279, 9.753], [-4.646, 2.684, 9.815], [-3.043, 5.34, 9.816], [-1.541, 2.621, 9.817], [3.062, 3.532, 10.327], [1.557, 6.21, 10.33], [-0.008, 3.566, 10.33], [-1.499, 6.225, 10.443], [-6.183, 3.576, 10.443], [-1.547, 0.843, 10.443], [-3.076, 3.548, 10.545], [-1.024, 4.277, 12.284], [-3.488, 1.412, 12.291], [-4.734, 4.977, 12.291], [-0.007, 0.004, 12.405], [1.536, 4.439, 14.205], [-1.46, 1.842, 14.419], [-2.406, 5.81, 14.418], [-5.368, 3.006, 14.417], [-0.051, 6.144, 14.65], [0.852, 2.212, 14.65], [3.805, 4.962, 14.652], [-3.078, 3.553, 14.729], [-0.745, 3.982, 16.615], [3.071, 2.695, 16.615], [-3.874, 1.32, 16.615], [-0.002, 0.001, 16.606], [1.536, 4.448, 18.725], [0.775, 2.224, 18.719], [-2.312, 5.771, 18.724], [-3.084, 3.554, 18.719], [-1.537, 1.785, 18.754], [3.847, 4.89, 18.714], [-5.387, 3.103, 18.727], [-0.01, 6.215, 18.751], [-0.8, 3.979, 20.843], [3.075, 2.668, 20.828], [-3.812, 1.324, 20.844], [-0.01, 0.039, 20.841]]}, "structure_relaxed_in_r2scan": {"lattice_angstrom": [[6.152, 5.327, 0.0], [-7.689, 2.664, 0.0], [3.084, 0.881, 37.979]], "species": ["Ga", "Ga", "Ga", "Ga", "Ga", "Ga", "Ga", "Ga", "Y", "Y", "Y", "Y", "Ga", "Si", "Si", "Si", "Si", "Si", "Si", "Si", "C", "C", "C", "C", "C", "C", "C", "Si", "Si", "Si", "Si", "Si", "Si", "Si", "C", "C", "C", "C", "C", "C", "C", "Si", "Si", "Si", "Si", "Si", "Si", "Si", "C", "C", "C", "C", "C", "C", "C", "Si", "Si", "Si", "Si", "Si", "Si", "Si", "C", "C", "C", "C", "C", "C", "C", "Si", "Si", "Si", "Si", "Si", "Si", "Si", "C", "C", "C", "C", "C", "C", "C", "Si", "Si", "Si", "Si", "Si", "Si", "Si", "C", "C", "C", "C", "C", "C", "C", "Si", "Si", "Si", "Si", "Si", "Si", "Si", "C", "C", "C", "C", "C", "C", "C", "Si", "Si", "Si", "Si", "Si", "Si", "Si", "C", "C", "C", "C", "C", "C", "C", "Si", "Si", "Si", "Si", "Si", "Si", "Si", "C", "C", "C", "C", "C", "C", "C", "Y", "Y", "Y", "Y", "Ga", "Ga", "Ga", "Ga", "Ga", "Ga", "Ga", "Ga", "Y", "Y", "Y", "Y", "Ga", "Ga", "Ga", "Ga", "Ga", "Ga", "Ga", "Ga", "Y", "Y", "Y", "Y"], "cartesian_positions_angstrom": [[-3.075, 5.339, -15.258], [-2.332, 1.405, -15.207], [0.839, 4.0, -15.195], [-6.197, 2.614, -15.195], [2.31, 2.147, -15.047], [-1.47, 3.604, -15.068], [5.307, 4.931, -15.06], [1.543, 6.226, -14.779], [0.011, 1.79, -13.05], [-1.146, 5.968, -12.931], [-3.482, 3.354, -12.936], [3.09, 4.027, -12.929], [1.55, 6.228, -12.112], [-3.076, 5.328, -10.499], [1.536, 2.649, -10.511], [-1.522, 2.67, -10.514], [6.134, 5.345, -10.51], [-4.658, 2.628, -10.292], [0.06, 5.31, -10.294], [3.062, 5.382, -10.287], [-3.083, 3.549, -9.83], [3.077, 3.558, -9.825], [-1.529, 6.213, -9.837], [0.012, 3.538, -9.768], [-6.171, 3.55, -9.768], [-1.535, 0.907, -9.765], [1.537, 6.218, -9.588], [-3.073, 3.55, -7.9], [3.073, 3.549, -7.899], [-1.536, 6.219, -7.903], [0.004, 3.543, -7.881], [-6.162, 3.553, -7.881], [-1.533, 0.896, -7.88], [1.538, 6.216, -7.762], [4.612, 4.436, -7.277], [-1.539, 4.444, -7.276], [-4.61, 4.438, -7.275], [-0.0, 1.776, -7.245], [-3.062, 1.788, -7.231], [-0.017, 7.11, -7.232], [1.541, 4.423, -7.232], [-0.0, 1.776, -5.351], [1.54, 4.428, -5.344], [-4.61, 4.439, -5.364], [4.613, 4.436, -5.364], [-3.067, 1.784, -5.343], [-1.539, 4.443, -5.364], [-0.012, 7.108, -5.343], [-6.149, 3.556, -4.724], [3.079, 3.548, -4.725], [-3.073, 3.556, -4.725], [-1.542, 6.215, -4.724], [-1.536, 0.883, -4.724], [-0.004, 3.552, -4.724], [1.538, 6.216, -4.728], [-6.152, 3.552, -2.832], [3.076, 3.552, -2.832], [-3.076, 3.552, -2.832], [-1.538, 6.215, -2.832], [-1.538, 0.888, -2.832], [0.0, 3.552, -2.832], [1.538, 6.215, -2.832], [-4.614, 2.664, -2.209], [-3.076, 5.327, -2.209], [-1.538, 2.664, -2.209], [0.0, 5.327, -2.209], [0.0, 0.0, -2.209], [1.538, 2.664, -2.209], [3.076, 5.327, -2.209], [-4.614, 2.664, -0.315], [-3.076, 5.327, -0.315], [-1.538, 2.664, -0.315], [0.0, 5.327, -0.315], [0.0, 0.0, -0.315], [1.538, 2.664, -0.315], [3.076, 5.327, -0.315], [-6.152, 3.552, 0.315], [3.076, 3.552, 0.315], [-3.076, 3.552, 0.315], [-1.538, 6.215, 0.315], [-1.538, 0.888, 0.315], [0.0, 3.552, 0.315], [1.538, 6.215, 0.315], [-6.152, 3.552, 2.203], [3.076, 3.552, 2.203], [-3.076, 3.552, 2.203], [-1.538, 6.215, 2.203], [-1.538, 0.888, 2.203], [0.0, 3.552, 2.203], [1.538, 6.215, 2.203], [0.0, 1.776, 2.826], [1.538, 4.44, 2.826], [-4.614, 4.44, 2.826], [4.614, 4.44, 2.826], [-3.076, 1.776, 2.826], [-1.538, 4.44, 2.826], [0.0, 7.103, 2.826], [0.004, 1.777, 4.723], [1.538, 4.441, 4.73], [-4.611, 4.438, 4.724], [4.61, 4.441, 4.722], [-3.075, 1.776, 4.724], [-1.542, 4.436, 4.724], [-0.003, 7.101, 4.723], [-6.148, 3.547, 5.349], [3.078, 3.548, 5.354], [-3.077, 3.549, 5.36], [-1.545, 6.214, 5.347], [-1.533, 0.892, 5.348], [-0.004, 3.551, 5.353], [1.537, 6.222, 5.354], [-6.144, 3.556, 7.238], [-1.539, 6.204, 7.236], [-1.544, 0.892, 7.236], [-3.076, 3.552, 7.255], [-0.01, 3.55, 7.25], [1.542, 6.222, 7.251], [3.08, 3.545, 7.25], [-7.689, 2.662, 7.845], [1.534, 2.657, 7.843], [-0.004, 5.333, 7.844], [3.084, 5.328, 7.843], [-4.61, 2.68, 7.882], [-3.065, 5.316, 7.884], [-1.555, 2.657, 7.883], [0.001, -0.001, 9.714], [1.495, 2.678, 9.741], [0.034, 5.356, 9.742], [3.084, 5.284, 9.74], [-4.649, 2.672, 9.802], [-3.049, 5.353, 9.803], [-1.532, 2.625, 9.801], [3.065, 3.548, 10.34], [1.547, 6.208, 10.334], [0.001, 3.561, 10.336], [-1.506, 6.227, 10.466], [-6.177, 3.573, 10.466], [-1.544, 0.854, 10.467], [-3.076, 3.551, 10.566], [-1.095, 4.333, 12.195], [-3.398, 1.406, 12.212], [-4.762, 4.868, 12.197], [-0.01, -0.002, 12.389], [1.539, 4.441, 14.369], [-1.503, 1.792, 14.577], [-2.334, 5.785, 14.567], [-5.388, 3.067, 14.572], [-0.009, 6.187, 14.496], [0.79, 2.23, 14.506], [3.829, 4.898, 14.534], [-3.084, 3.544, 14.584], [-0.758, 3.999, 16.591], [3.07, 2.674, 16.576], [-3.846, 1.313, 16.594], [-0.011, -0.003, 16.606], [1.538, 4.439, 18.703], [0.769, 2.216, 18.694], [-2.305, 5.769, 18.694], [-3.078, 3.554, 18.64], [-1.537, 1.776, 18.73], [3.841, 4.876, 18.659], [-5.382, 3.107, 18.717], [-0.002, 6.219, 18.691], [-0.787, 3.988, 20.788], [3.087, 2.672, 20.792], [-3.83, 1.323, 20.78], [-0.004, 0.007, 20.79]]}}, {"contact_face": "(10-11)", "contact_strains_percent": [-1.8, -3.0], "area_angstrom2": 65.5, "formula": "C72Ga25Si74Y15", "electron_barrier_eV": 1.91, "hole_barrier_eV": 1.23, "interface_energy_J_per_m2": 1.78, "rough_electron_barrier_at_the_opposite_face_eV": 1.2, "k_mesh": [4, 4, 1], "largest_force_eV_per_angstrom": 0.074, "relaxation_settled": true, "thickest_mixed_layer_angstrom": 0.0, "contact_atoms": 40, "contact_atoms_over_3.6_angstrom_from_the_semiconductors": 25, "structure_from_the_learned_potential": {"lattice_angstrom": [[6.152, 5.327, 0.0], [-6.152, 5.327, 0.0], [-0.992, 0.078, 36.038]], "species": ["Ga", "Ga", "Ga", "Y", "Y", "Y", "Ga", "Ga", "Ga", "Ga", "Y", "Ga", "Ga", "Y", "Y", "Si", "Si", "Si", "Si", "Si", "Si", "Si", "Si", "Si", "Si", "C", "C", "C", "C", "C", "C", "C", "C", "Si", "Si", "Si", "Si", "Si", "Si", "Si", "Si", "C", "C", "C", "C", "C", "C", "C", "C", "Si", "Si", "Si", "Si", "Si", "Si", "Si", "Si", "C", "C", "C", "C", "C", "C", "C", "C", "Si", "Si", "Si", "Si", "Si", "Si", "Si", "Si", "C", "C", "C", "C", "C", "C", "C", "C", "Si", "Si", "Si", "Si", "Si", "Si", "Si", "Si", "C", "C", "C", "C", "C", "C", "C", "C", "Si", "Si", "Si", "Si", "Si", "Si", "Si", "Si", "C", "C", "C", "C", "C", "C", "C", "C", "Si", "Si", "Si", "Si", "Si", "Si", "Si", "Si", "C", "C", "C", "C", "C", "C", "C", "C", "Si", "Si", "Si", "Si", "Si", "Si", "Si", "Si", "C", "C", "C", "C", "C", "C", "C", "C", "Si", "Si", "Si", "Si", "Si", "Si", "Si", "Si", "C", "C", "C", "C", "C", "C", "C", "C", "Ga", "Y", "Y", "Ga", "Y", "Ga", "Ga", "Ga", "Ga", "Ga", "Y", "Y", "Y", "Ga", "Ga", "Ga", "Ga", "Ga", "Ga", "Y", "Y", "Y", "Ga", "Ga", "Ga"], "cartesian_positions_angstrom": [[-5.156, 6.182, -16.105], [-0.988, 6.188, -16.115], [3.079, 6.16, -16.072], [-0.928, 9.185, -15.512], [0.945, 3.86, -15.517], [-3.081, 3.847, -15.478], [-3.07, 6.827, -15.142], [-1.002, 1.597, -14.986], [1.005, 6.903, -14.972], [3.082, 3.263, -13.555], [3.087, 6.096, -13.09], [-1.308, 3.21, -12.995], [1.324, 8.536, -12.997], [-4.996, 6.181, -12.878], [-1.151, 6.182, -12.875], [-1.022, 9.285, -12.442], [1.034, 3.959, -12.446], [-3.073, 5.332, -10.561], [-1.536, 2.646, -10.436], [1.541, 7.975, -10.436], [-1.502, 8.079, -10.366], [1.508, 2.752, -10.369], [3.078, 5.297, -10.362], [-0.061, 10.596, -10.333], [0.063, 5.268, -10.332], [-4.634, 6.236, -9.907], [-1.517, 6.236, -9.904], [-3.074, 3.57, -9.835], [4.604, 6.213, -9.733], [1.55, 6.213, -9.735], [3.078, 3.537, -9.73], [-0.04, 3.532, -9.68], [0.045, 8.86, -9.678], [-3.075, 3.56, -7.915], [-4.619, 6.218, -7.923], [-1.531, 6.218, -7.922], [4.61, 6.22, -7.851], [3.077, 3.551, -7.85], [1.544, 6.22, -7.852], [-0.012, 3.546, -7.823], [0.014, 8.874, -7.822], [-3.076, 7.09, -7.29], [-4.599, 4.454, -7.271], [-1.551, 4.454, -7.272], [3.076, 7.121, -7.253], [0.008, 1.765, -7.249], [-0.007, 7.092, -7.249], [4.615, 4.44, -7.241], [1.538, 4.441, -7.242], [0.005, 1.772, -5.348], [1.539, 4.442, -5.345], [-4.606, 4.448, -5.359], [-3.076, 7.096, -5.365], [4.613, 4.442, -5.344], [3.076, 7.113, -5.351], [-1.545, 4.447, -5.359], [-0.004, 7.099, -5.348], [-4.61, 6.216, -4.724], [3.076, 3.545, -4.728], [-3.076, 3.558, -4.725], [-1.541, 6.216, -4.724], [0.005, 8.881, -4.73], [4.613, 6.218, -4.723], [-0.005, 3.554, -4.73], [1.539, 6.218, -4.723], [-4.614, 6.215, -2.832], [3.076, 3.552, -2.832], [-3.076, 3.552, -2.832], [-1.538, 6.215, -2.832], [0.0, 8.879, -2.832], [4.614, 6.215, -2.832], [0.0, 3.552, -2.832], [1.538, 6.215, -2.832], [-3.076, 5.327, -2.209], [-1.538, 7.991, -2.209], [-1.538, 2.664, -2.209], [0.0, 5.327, -2.209], [1.538, 7.991, -2.209], [0.0, 0.0, -2.209], [1.538, 2.664, -2.209], [3.076, 5.327, -2.209], [-3.076, 5.327, -0.315], [-1.538, 7.991, -0.315], [-1.538, 2.664, -0.315], [0.0, 5.327, -0.315], [1.538, 7.991, -0.315], [0.0, 0.0, -0.315], [1.538, 2.664, -0.315], [3.076, 5.327, -0.315], [-4.614, 6.215, 0.315], [3.076, 3.552, 0.315], [-3.076, 3.552, 0.315], [-1.538, 6.215, 0.315], [0.0, 8.879, 0.315], [4.614, 6.215, 0.315], [0.0, 3.552, 0.315], [1.538, 6.215, 0.315], [-4.614, 6.215, 2.203], [3.076, 3.552, 2.203], [-3.076, 3.552, 2.203], [-1.538, 6.215, 2.203], [0.0, 8.879, 2.203], [4.614, 6.215, 2.203], [0.0, 3.552, 2.203], [1.538, 6.215, 2.203], [0.0, 1.776, 2.826], [1.538, 4.44, 2.826], [-4.614, 4.44, 2.826], [-3.076, 7.103, 2.826], [4.614, 4.44, 2.826], [3.076, 7.103, 2.826], [-1.538, 4.44, 2.826], [0.0, 7.103, 2.826], [-0.0, 1.774, 4.727], [1.534, 4.437, 4.721], [-4.607, 4.441, 4.725], [-3.077, 7.103, 4.725], [4.611, 4.443, 4.724], [3.077, 7.103, 4.728], [-1.537, 4.436, 4.724], [-0.001, 7.103, 4.724], [-4.616, 6.214, 5.359], [3.07, 3.555, 5.349], [-3.071, 3.548, 5.364], [-1.54, 6.21, 5.345], [0.003, 8.888, 5.344], [4.615, 6.216, 5.366], [-0.001, 3.546, 5.36], [1.538, 6.21, 5.347], [0.002, 8.89, 7.228], [1.535, 6.197, 7.235], [3.072, 3.557, 7.239], [-1.55, 6.2, 7.236], [-4.612, 6.211, 7.257], [0.0, 3.546, 7.258], [4.617, 6.218, 7.265], [-3.07, 3.552, 7.265], [-1.533, 7.992, 7.788], [1.53, 7.972, 7.826], [-0.006, 5.321, 7.853], [1.538, 2.654, 7.871], [-3.09, 5.325, 7.882], [3.083, 5.334, 7.877], [-1.527, 2.657, 7.908], [0.001, 0.011, 7.905], [-1.528, 7.98, 9.654], [1.518, 7.976, 9.699], [-0.056, 5.359, 9.762], [1.581, 2.69, 9.779], [3.088, 5.301, 9.791], [0.005, 0.008, 9.828], [-3.076, 5.311, 9.824], [-1.565, 2.706, 9.839], [-0.005, 8.855, 10.309], [3.123, 3.538, 10.338], [-1.561, 6.244, 10.34], [-3.125, 3.531, 10.358], [1.525, 6.171, 10.398], [0.037, 3.585, 10.423], [-4.599, 6.237, 10.515], [4.593, 6.226, 10.53], [1.117, 4.796, 12.14], [-2.477, 7.407, 12.247], [2.548, 7.495, 12.299], [0.018, 9.008, 12.32], [0.043, 1.958, 12.315], [4.093, 5.035, 12.668], [-4.027, 4.99, 12.75], [0.034, 6.769, 14.017], [4.184, 6.772, 14.574], [-4.115, 6.719, 14.608], [2.046, 4.541, 14.914], [-1.957, 4.545, 14.944], [-0.004, 9.875, 15.063], [-1.95, 7.493, 15.439], [2.011, 7.524, 15.427], [0.036, 2.276, 15.546], [4.13, 3.839, 17.206], [-4.069, 3.86, 17.199], [0.043, 3.905, 17.269], [0.059, 6.896, 17.71], [-2.052, 1.561, 17.719], [-4.048, 6.885, 17.712], [0.033, 9.926, 18.21], [-2.034, 4.573, 18.229], [2.104, 4.554, 18.261]]}, "structure_relaxed_in_r2scan": {"lattice_angstrom": [[6.152, 5.327, 0.0], [-6.152, 5.327, 0.0], [-0.964, 0.179, 35.973]], "species": ["Ga", "Ga", "Ga", "Y", "Y", "Y", "Ga", "Ga", "Ga", "Ga", "Y", "Ga", "Ga", "Y", "Y", "Si", "Si", "Si", "Si", "Si", "Si", "Si", "Si", "Si", "Si", "C", "C", "C", "C", "C", "C", "C", "C", "Si", "Si", "Si", "Si", "Si", "Si", "Si", "Si", "C", "C", "C", "C", "C", "C", "C", "C", "Si", "Si", "Si", "Si", "Si", "Si", "Si", "Si", "C", "C", "C", "C", "C", "C", "C", "C", "Si", "Si", "Si", "Si", "Si", "Si", "Si", "Si", "C", "C", "C", "C", "C", "C", "C", "C", "Si", "Si", "Si", "Si", "Si", "Si", "Si", "Si", "C", "C", "C", "C", "C", "C", "C", "C", "Si", "Si", "Si", "Si", "Si", "Si", "Si", "Si", "C", "C", "C", "C", "C", "C", "C", "C", "Si", "Si", "Si", "Si", "Si", "Si", "Si", "Si", "C", "C", "C", "C", "C", "C", "C", "C", "Si", "Si", "Si", "Si", "Si", "Si", "Si", "Si", "C", "C", "C", "C", "C", "C", "C", "C", "Si", "Si", "Si", "Si", "Si", "Si", "Si", "Si", "C", "C", "C", "C", "C", "C", "C", "C", "Ga", "Y", "Y", "Ga", "Y", "Ga", "Ga", "Ga", "Ga", "Ga", "Y", "Y", "Y", "Ga", "Ga", "Ga", "Ga", "Ga", "Ga", "Y", "Y", "Y", "Ga", "Ga", "Ga"], "cartesian_positions_angstrom": [[-5.162, 6.117, -16.024], [-1.027, 6.133, -16.016], [3.056, 6.073, -15.979], [-0.977, 9.168, -15.452], [0.939, 3.849, -15.443], [-3.103, 3.809, -15.486], [-3.098, 6.844, -15.092], [-1.017, 1.604, -14.985], [0.98, 6.94, -14.981], [3.06, 3.194, -13.418], [3.06, 6.138, -13.038], [-1.27, 3.195, -12.98], [1.256, 8.534, -12.97], [-5.036, 6.201, -12.809], [-1.146, 6.2, -12.816], [-1.018, 9.391, -12.473], [0.989, 4.064, -12.474], [-3.081, 5.312, -10.574], [-1.531, 2.645, -10.434], [1.527, 7.976, -10.435], [-1.519, 8.071, -10.379], [1.516, 2.743, -10.378], [3.077, 5.299, -10.359], [-0.075, 10.585, -10.326], [0.076, 5.259, -10.328], [-4.639, 6.227, -9.9], [-1.517, 6.224, -9.906], [-3.077, 3.551, -9.824], [4.607, 6.213, -9.719], [1.544, 6.214, -9.721], [3.075, 3.534, -9.718], [-0.03, 3.525, -9.677], [0.026, 8.851, -9.675], [-3.077, 3.556, -7.913], [-4.623, 6.216, -7.921], [-1.529, 6.215, -7.922], [4.609, 6.219, -7.844], [3.075, 3.549, -7.849], [1.543, 6.219, -7.845], [-0.01, 3.542, -7.825], [0.009, 8.87, -7.824], [-3.076, 7.087, -7.288], [-4.604, 4.451, -7.266], [-1.549, 4.45, -7.267], [3.076, 7.118, -7.24], [0.007, 1.765, -7.239], [-0.008, 7.092, -7.24], [4.613, 4.437, -7.232], [1.537, 4.438, -7.232], [0.006, 1.771, -5.348], [1.539, 4.441, -5.342], [-4.607, 4.446, -5.359], [-3.075, 7.094, -5.366], [4.614, 4.441, -5.342], [3.076, 7.112, -5.347], [-1.544, 4.447, -5.36], [-0.005, 7.098, -5.348], [-4.61, 6.216, -4.723], [3.076, 3.544, -4.728], [-3.075, 3.558, -4.724], [-1.541, 6.215, -4.723], [0.005, 8.879, -4.728], [4.615, 6.219, -4.72], [-0.005, 3.552, -4.727], [1.538, 6.218, -4.72], [-4.614, 6.215, -2.832], [3.076, 3.552, -2.832], [-3.076, 3.552, -2.832], [-1.538, 6.215, -2.832], [0.0, 8.879, -2.832], [4.614, 6.215, -2.832], [0.0, 3.552, -2.832], [1.538, 6.215, -2.832], [-3.076, 5.327, -2.209], [-1.538, 7.991, -2.209], [-1.538, 2.664, -2.209], [0.0, 5.327, -2.209], [1.538, 7.991, -2.209], [0.0, 0.0, -2.209], [1.538, 2.664, -2.209], [3.076, 5.327, -2.209], [-3.076, 5.327, -0.315], [-1.538, 7.991, -0.315], [-1.538, 2.664, -0.315], [0.0, 5.327, -0.315], [1.538, 7.991, -0.315], [0.0, 0.0, -0.315], [1.538, 2.664, -0.315], [3.076, 5.327, -0.315], [-4.614, 6.215, 0.315], [3.076, 3.552, 0.315], [-3.076, 3.552, 0.315], [-1.538, 6.215, 0.315], [0.0, 8.879, 0.315], [4.614, 6.215, 0.315], [0.0, 3.552, 0.315], [1.538, 6.215, 0.315], [-4.614, 6.215, 2.203], [3.076, 3.552, 2.203], [-3.076, 3.552, 2.203], [-1.538, 6.215, 2.203], [0.0, 8.879, 2.203], [4.614, 6.215, 2.203], [0.0, 3.552, 2.203], [1.538, 6.215, 2.203], [0.0, 1.776, 2.826], [1.538, 4.44, 2.826], [-4.614, 4.44, 2.826], [-3.076, 7.103, 2.826], [4.614, 4.44, 2.826], [3.076, 7.103, 2.826], [-1.538, 4.44, 2.826], [0.0, 7.103, 2.826], [-0.0, 1.772, 4.725], [1.534, 4.437, 4.719], [-4.609, 4.441, 4.722], [-3.079, 7.102, 4.724], [4.613, 4.441, 4.723], [3.078, 7.101, 4.727], [-1.538, 4.437, 4.723], [-0.001, 7.102, 4.723], [-4.617, 6.212, 5.358], [3.07, 3.554, 5.347], [-3.072, 3.548, 5.359], [-1.542, 6.211, 5.343], [0.004, 8.886, 5.345], [4.617, 6.213, 5.363], [-0.002, 3.546, 5.353], [1.539, 6.21, 5.344], [0.002, 8.891, 7.229], [1.537, 6.2, 7.232], [3.073, 3.56, 7.237], [-1.546, 6.202, 7.234], [-4.612, 6.211, 7.253], [0.001, 3.549, 7.25], [4.615, 6.222, 7.261], [-3.073, 3.553, 7.26], [-1.533, 7.995, 7.788], [1.529, 7.973, 7.829], [-0.002, 5.323, 7.849], [1.537, 2.655, 7.861], [-3.09, 5.325, 7.875], [3.084, 5.335, 7.875], [-1.527, 2.66, 7.897], [-0.002, 0.013, 7.904], [-1.523, 7.989, 9.649], [1.515, 7.989, 9.701], [-0.049, 5.364, 9.752], [1.587, 2.695, 9.76], [3.086, 5.309, 9.788], [0.01, 0.007, 9.829], [-3.067, 5.328, 9.81], [-1.566, 2.713, 9.82], [-0.004, 8.862, 10.318], [3.122, 3.543, 10.334], [-1.549, 6.252, 10.334], [-3.122, 3.546, 10.35], [1.524, 6.177, 10.409], [0.037, 3.594, 10.412], [-4.59, 6.238, 10.515], [4.593, 6.227, 10.537], [1.143, 4.83, 12.122], [-2.425, 7.444, 12.23], [2.533, 7.535, 12.28], [0.026, 9.072, 12.323], [0.056, 1.991, 12.247], [4.099, 5.106, 12.648], [-3.998, 5.051, 12.711], [0.046, 6.865, 14.116], [4.195, 6.88, 14.538], [-4.12, 6.812, 14.567], [2.043, 4.62, 14.938], [-1.987, 4.619, 15.014], [0.016, 9.928, 15.048], [-1.99, 7.612, 15.419], [2.045, 7.605, 15.441], [0.044, 2.346, 15.533], [4.129, 3.865, 17.256], [-4.054, 3.861, 17.269], [0.046, 3.901, 17.318], [0.046, 6.961, 17.712], [-2.031, 1.63, 17.726], [-4.043, 6.947, 17.693], [0.038, 10.03, 18.166], [-2.018, 4.703, 18.184], [2.1, 4.727, 18.142]]}}, {"contact_face": "(11-20)", "contact_strains_percent": [-1.7, -2.5], "area_angstrom2": 57.4, "formula": "C63Ga27Si66Y14", "electron_barrier_eV": 2.05, "hole_barrier_eV": 1.08, "interface_energy_J_per_m2": 1.8, "rough_electron_barrier_at_the_opposite_face_eV": 1.73, "k_mesh": [4, 4, 1], "largest_force_eV_per_angstrom": 0.108, "relaxation_settled": true, "thickest_mixed_layer_angstrom": 0.1, "contact_atoms": 41, "contact_atoms_over_3.6_angstrom_from_the_semiconductors": 26, "structure_from_the_learned_potential": {"lattice_angstrom": [[6.152, 5.327, 0.0], [-7.689, 2.664, 0.0], [4.366, 0.774, 38.28]], "species": ["Y", "Ga", "Y", "Ga", "Ga", "Ga", "Y", "Y", "Ga", "Ga", "Ga", "Ga", "Si", "Si", "Si", "Si", "Si", "Si", "Si", "Si", "C", "C", "C", "C", "C", "C", "C", "Si", "Si", "Si", "Si", "Si", "Si", "Si", "C", "C", "C", "C", "C", "C", "C", "Si", "Si", "Si", "Si", "Si", "Si", "Si", "C", "C", "C", "C", "C", "C", "C", "Si", "Si", "Si", "Si", "Si", "Si", "Si", "C", "C", "C", "C", "C", "C", "C", "Si", "Si", "Si", "Si", "Si", "Si", "Si", "C", "C", "C", "C", "C", "C", "C", "Si", "Si", "Si", "Si", "Si", "Si", "Si", "C", "C", "C", "C", "C", "C", "C", "Si", "Si", "Si", "Si", "Si", "Si", "Si", "C", "C", "C", "C", "C", "C", "C", "Si", "Si", "Si", "Si", "Si", "Si", "Si", "C", "C", "C", "C", "C", "C", "C", "Si", "Si", "Si", "Si", "Si", "Si", "Si", "C", "C", "C", "C", "C", "C", "C", "Si", "Ga", "Si", "Ga", "Ga", "Y", "Y", "Ga", "Ga", "Ga", "Ga", "Y", "Y", "Ga", "Ga", "Ga", "Ga", "Y", "Y", "Ga", "Ga", "Ga", "Ga", "Y", "Y", "Ga", "Ga", "Ga", "Ga", "Y", "Y"], "cartesian_positions_angstrom": [[3.195, 5.384, -15.363], [0.1, 5.76, -15.21], [0.116, 2.704, -15.216], [-1.425, 7.64, -15.196], [-2.858, 3.196, -15.118], [-4.583, 4.931, -15.101], [-5.109, 2.498, -13.337], [-2.319, 5.614, -13.232], [0.599, 4.8, -12.958], [-0.35, 0.654, -12.942], [-1.962, 2.524, -12.848], [2.111, 2.832, -12.817], [3.154, 5.35, -12.6], [0.032, 5.333, -10.456], [-0.002, 0.03, -10.436], [-1.584, 2.68, -10.396], [-4.61, 2.658, -10.409], [1.587, 2.66, -10.379], [-3.108, 5.311, -10.401], [3.085, 5.326, -10.31], [-1.526, 6.223, -9.847], [0.006, 3.549, -9.838], [-6.159, 3.553, -9.773], [-1.522, 0.905, -9.755], [1.532, 6.211, -9.745], [-3.091, 3.552, -9.724], [3.085, 3.552, -9.703], [-1.533, 6.222, -7.905], [0.003, 3.559, -7.898], [-6.155, 3.556, -7.875], [1.53, 6.216, -7.862], [-1.528, 0.897, -7.862], [-3.081, 3.551, -7.856], [3.076, 3.548, -7.838], [-1.533, 4.449, -7.274], [-0.007, 7.109, -7.259], [4.626, 4.441, -7.258], [0.002, 1.79, -7.256], [-3.076, 1.772, -7.247], [1.531, 4.44, -7.248], [-4.619, 4.435, -7.239], [0.002, 1.782, -5.355], [1.535, 4.442, -5.351], [-4.615, 4.438, -5.347], [4.62, 4.44, -5.355], [-3.074, 1.775, -5.351], [-1.534, 4.444, -5.362], [-0.004, 7.106, -5.356], [-6.154, 3.553, -4.721], [3.077, 3.554, -4.724], [-3.072, 3.553, -4.725], [-1.536, 6.216, -4.723], [-1.535, 0.888, -4.724], [-0.001, 3.554, -4.722], [1.536, 6.218, -4.723], [-6.152, 3.552, -2.832], [3.076, 3.552, -2.832], [-3.076, 3.552, -2.832], [-1.538, 6.215, -2.832], [-1.538, 0.888, -2.832], [0.0, 3.552, -2.832], [1.538, 6.215, -2.832], [-4.614, 2.664, -2.209], [-3.076, 5.327, -2.209], [-1.538, 2.664, -2.209], [0.0, 5.327, -2.209], [0.0, 0.0, -2.209], [1.538, 2.664, -2.209], [3.076, 5.327, -2.209], [-4.614, 2.664, -0.315], [-3.076, 5.327, -0.315], [-1.538, 2.664, -0.315], [0.0, 5.327, -0.315], [0.0, 0.0, -0.315], [1.538, 2.664, -0.315], [3.076, 5.327, -0.315], [-6.152, 3.552, 0.315], [3.076, 3.552, 0.315], [-3.076, 3.552, 0.315], [-1.538, 6.215, 0.315], [-1.538, 0.888, 0.315], [0.0, 3.552, 0.315], [1.538, 6.215, 0.315], [-6.152, 3.552, 2.203], [3.076, 3.552, 2.203], [-3.076, 3.552, 2.203], [-1.538, 6.215, 2.203], [-1.538, 0.888, 2.203], [0.0, 3.552, 2.203], [1.538, 6.215, 2.203], [0.0, 1.776, 2.826], [1.538, 4.44, 2.826], [-4.614, 4.44, 2.826], [4.614, 4.44, 2.826], [-3.076, 1.776, 2.826], [-1.538, 4.44, 2.826], [0.0, 7.103, 2.826], [0.0, 1.776, 4.724], [1.536, 4.438, 4.728], [-4.613, 4.44, 4.725], [4.614, 4.44, 4.725], [-3.078, 1.776, 4.724], [-1.538, 4.439, 4.724], [0.0, 7.1, 4.724], [-6.151, 3.549, 5.348], [3.079, 3.551, 5.356], [-3.074, 3.552, 5.355], [-1.539, 6.213, 5.354], [-1.539, 0.892, 5.351], [-0.006, 3.549, 5.357], [1.538, 6.213, 5.354], [-6.151, 3.552, 7.239], [-1.544, 0.885, 7.242], [-3.077, 3.551, 7.249], [-1.533, 6.206, 7.25], [3.078, 3.549, 7.252], [1.539, 6.209, 7.251], [-0.009, 3.553, 7.257], [1.532, 2.662, 7.842], [-0.007, -0.003, 7.852], [-4.607, 2.666, 7.857], [3.084, 5.327, 7.863], [0.002, 5.324, 7.867], [-3.071, 5.32, 7.888], [-1.556, 2.654, 7.895], [1.497, 2.682, 9.739], [-1.544, 7.974, 9.74], [-4.606, 2.625, 9.756], [3.058, 5.34, 9.776], [0.036, 5.307, 9.796], [-3.067, 5.347, 9.8], [-1.53, 2.663, 9.812], [-6.151, 3.55, 10.283], [3.039, 3.552, 10.315], [-1.502, 6.209, 10.369], [1.548, 6.216, 10.374], [-0.005, 3.541, 10.379], [-1.527, 0.87, 10.45], [-3.091, 3.572, 10.486], [-6.08, 3.455, 12.131], [2.996, 3.475, 12.308], [-3.681, 3.917, 12.358], [-1.105, 6.466, 12.387], [4.838, 5.528, 12.462], [-0.637, 3.228, 12.67], [1.981, 6.357, 12.761], [1.534, 3.886, 14.512], [-0.222, 5.601, 14.583], [-3.166, 3.138, 14.627], [-1.663, 1.267, 14.672], [-3.171, 6.157, 14.737], [-6.34, 3.469, 14.876], [-0.972, 0.335, 16.786], [2.201, 3.131, 16.736], [-0.927, 6.522, 16.756], [-3.942, 3.974, 16.763], [-0.859, 3.439, 16.74], [2.122, 6.2, 16.684], [-3.211, 3.056, 18.855], [-0.15, 5.703, 18.875], [-1.687, 1.251, 18.875], [1.434, 3.947, 18.867], [-3.205, 6.142, 18.858], [-6.289, 3.495, 18.857], [2.214, 3.116, 20.983], [-0.974, 0.318, 20.954], [-3.915, 3.976, 20.955], [-0.933, 6.525, 20.994], [2.119, 6.204, 21.033], [-0.852, 3.432, 21.026]]}, "structure_relaxed_in_r2scan": {"lattice_angstrom": [[6.152, 5.327, 0.0], [-7.689, 2.664, 0.0], [4.419, 0.787, 38.283]], "species": ["Y", "Ga", "Y", "Ga", "Ga", "Ga", "Y", "Y", "Ga", "Ga", "Ga", "Ga", "Si", "Si", "Si", "Si", "Si", "Si", "Si", "Si", "C", "C", "C", "C", "C", "C", "C", "Si", "Si", "Si", "Si", "Si", "Si", "Si", "C", "C", "C", "C", "C", "C", "C", "Si", "Si", "Si", "Si", "Si", "Si", "Si", "C", "C", "C", "C", "C", "C", "C", "Si", "Si", "Si", "Si", "Si", "Si", "Si", "C", "C", "C", "C", "C", "C", "C", "Si", "Si", "Si", "Si", "Si", "Si", "Si", "C", "C", "C", "C", "C", "C", "C", "Si", "Si", "Si", "Si", "Si", "Si", "Si", "C", "C", "C", "C", "C", "C", "C", "Si", "Si", "Si", "Si", "Si", "Si", "Si", "C", "C", "C", "C", "C", "C", "C", "Si", "Si", "Si", "Si", "Si", "Si", "Si", "C", "C", "C", "C", "C", "C", "C", "Si", "Si", "Si", "Si", "Si", "Si", "Si", "C", "C", "C", "C", "C", "C", "C", "Si", "Ga", "Si", "Ga", "Ga", "Y", "Y", "Ga", "Ga", "Ga", "Ga", "Y", "Y", "Ga", "Ga", "Ga", "Ga", "Y", "Y", "Ga", "Ga", "Ga", "Ga", "Y", "Y", "Ga", "Ga", "Ga", "Ga", "Y", "Y"], "cartesian_positions_angstrom": [[3.159, 5.379, -15.341], [0.073, 5.775, -15.225], [0.088, 2.707, -15.283], [-1.47, 7.63, -15.222], [-2.907, 3.169, -15.116], [-4.6, 4.924, -15.111], [-5.184, 2.535, -13.288], [-2.331, 5.568, -13.214], [0.601, 4.826, -12.974], [-0.456, 0.565, -12.962], [-1.959, 2.506, -12.85], [2.13, 2.882, -12.818], [3.145, 5.349, -12.586], [0.029, 5.331, -10.431], [-0.005, 0.021, -10.415], [-1.594, 2.686, -10.386], [-4.596, 2.651, -10.451], [1.58, 2.653, -10.382], [-3.112, 5.306, -10.451], [3.074, 5.318, -10.296], [-1.526, 6.223, -9.832], [-0.002, 3.544, -9.832], [-6.157, 3.55, -9.778], [-1.532, 0.902, -9.753], [1.531, 6.205, -9.738], [-3.096, 3.555, -9.728], [3.082, 3.543, -9.713], [-1.533, 6.214, -7.902], [0.004, 3.55, -7.891], [-6.156, 3.549, -7.88], [1.529, 6.217, -7.863], [-1.532, 0.893, -7.86], [-3.087, 3.548, -7.868], [3.076, 3.542, -7.85], [-1.535, 4.439, -7.269], [-0.009, 7.104, -7.249], [4.623, 4.437, -7.256], [0.001, 1.781, -7.251], [-3.078, 1.769, -7.241], [1.533, 4.438, -7.245], [-4.622, 4.433, -7.238], [0.001, 1.782, -5.354], [1.535, 4.435, -5.354], [-4.616, 4.435, -5.348], [4.621, 4.439, -5.356], [-3.075, 1.772, -5.349], [-1.534, 4.441, -5.362], [-0.002, 7.104, -5.354], [-6.156, 3.552, -4.719], [3.08, 3.552, -4.724], [-3.072, 3.551, -4.724], [-1.536, 6.214, -4.722], [-1.534, 0.887, -4.722], [-0.002, 3.553, -4.719], [1.536, 6.211, -4.722], [-6.152, 3.552, -2.832], [3.076, 3.552, -2.832], [-3.076, 3.552, -2.832], [-1.538, 6.215, -2.832], [-1.538, 0.888, -2.832], [0.0, 3.552, -2.832], [1.538, 6.215, -2.832], [-4.614, 2.664, -2.209], [-3.076, 5.327, -2.209], [-1.538, 2.664, -2.209], [0.0, 5.327, -2.209], [0.0, 0.0, -2.209], [1.538, 2.664, -2.209], [3.076, 5.327, -2.209], [-4.614, 2.664, -0.315], [-3.076, 5.327, -0.315], [-1.538, 2.664, -0.315], [0.0, 5.327, -0.315], [0.0, 0.0, -0.315], [1.538, 2.664, -0.315], [3.076, 5.327, -0.315], [-6.152, 3.552, 0.315], [3.076, 3.552, 0.315], [-3.076, 3.552, 0.315], [-1.538, 6.215, 0.315], [-1.538, 0.888, 0.315], [0.0, 3.552, 0.315], [1.538, 6.215, 0.315], [-6.152, 3.552, 2.203], [3.076, 3.552, 2.203], [-3.076, 3.552, 2.203], [-1.538, 6.215, 2.203], [-1.538, 0.888, 2.203], [0.0, 3.552, 2.203], [1.538, 6.215, 2.203], [0.0, 1.776, 2.826], [1.538, 4.44, 2.826], [-4.614, 4.44, 2.826], [4.614, 4.44, 2.826], [-3.076, 1.776, 2.826], [-1.538, 4.44, 2.826], [0.0, 7.103, 2.826], [-0.002, 1.777, 4.72], [1.534, 4.438, 4.726], [-4.615, 4.438, 4.723], [4.612, 4.443, 4.722], [-3.077, 1.778, 4.722], [-1.539, 4.442, 4.72], [-0.001, 7.1, 4.722], [-6.156, 3.548, 5.348], [3.078, 3.551, 5.352], [-3.073, 3.556, 5.355], [-1.544, 6.216, 5.352], [-1.539, 0.894, 5.351], [-0.009, 3.548, 5.355], [1.54, 6.214, 5.351], [-6.15, 3.559, 7.234], [-1.549, 0.887, 7.238], [-3.08, 3.551, 7.246], [-1.535, 6.207, 7.245], [3.079, 3.55, 7.245], [1.539, 6.212, 7.244], [-0.014, 3.557, 7.249], [1.531, 2.672, 7.83], [-0.01, 0.001, 7.841], [-4.608, 2.67, 7.853], [3.084, 5.326, 7.863], [0.002, 5.328, 7.854], [-3.073, 5.319, 7.89], [-1.562, 2.654, 7.897], [1.498, 2.689, 9.718], [-1.547, 7.972, 9.724], [-4.618, 2.624, 9.743], [3.053, 5.342, 9.768], [0.028, 5.308, 9.774], [-3.072, 5.351, 9.804], [-1.528, 2.664, 9.812], [-6.16, 3.554, 10.256], [3.034, 3.561, 10.326], [-1.5, 6.21, 10.366], [1.536, 6.216, 10.353], [0.001, 3.546, 10.368], [-1.528, 0.871, 10.457], [-3.106, 3.571, 10.514], [-6.139, 3.518, 12.079], [2.954, 3.466, 12.316], [-3.693, 3.94, 12.387], [-1.129, 6.448, 12.368], [4.918, 5.593, 12.463], [-0.673, 3.284, 12.632], [2.041, 6.363, 12.669], [1.523, 3.896, 14.521], [-0.167, 5.645, 14.553], [-3.169, 3.117, 14.637], [-1.641, 1.282, 14.666], [-3.148, 6.145, 14.724], [-6.317, 3.481, 14.792], [-0.954, 0.338, 16.771], [2.201, 3.108, 16.729], [-0.868, 6.563, 16.728], [-3.919, 3.982, 16.762], [-0.863, 3.473, 16.736], [2.172, 6.18, 16.72], [-3.249, 2.994, 18.849], [-0.161, 5.684, 18.856], [-1.578, 1.321, 18.862], [1.472, 3.977, 18.854], [-3.184, 6.148, 18.853], [-6.262, 3.491, 18.835], [2.184, 3.094, 20.97], [-0.943, 0.329, 20.948], [-3.902, 3.994, 20.942], [-0.866, 6.561, 20.974], [2.184, 6.17, 20.978], [-0.871, 3.48, 20.985]]}}], "notes_on_the_results": {"notes": ["the search could add or remove atoms at the chemical potentials given, as if from a reservoir, and the interface energy includes what that gained; had the two crystals been their only source, with pure elements left over, the same cells would give 2.12 J/m², or less if those elements reacted in turn"]}, "run_times": ["structure search with the learned potential PET-MAD, 3 runs (167 to 186 atoms): 740 to 1,118 s each on 16 vCPUs (AMD EPYC).", "r²SCAN relaxation in our DFT code, 3 runs (167 to 186 atoms): 235 to 537 s each on 16 vCPUs (AMD EPYC, Intel Xeon).", "r²SCAN single point in our DFT code (167 atoms): 356 s on 16 vCPUs (AMD EPYC).", "r²SCAN single point in our DFT code, 2 runs (170 to 186 atoms): 265 to 325 s each on 16 vCPUs (Intel Xeon)."]}